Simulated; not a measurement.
{"step": "AlH3(N(CH3)3)* → AlH3* + N(CH3)3*", "covered_by": "Ir*, 16 in the cell, or 15.6 a nm²", "face": "IrAl(110)", "about": "Part of a network of reactions for the thermal atomic layer deposition of IrAl on itself. The slab was cut from the crystal at rev-vdW-DF2's lattice (a = 3.006 Å), and is 6.5 Å thick, with its lowest 50% of atoms held and Al and Ir outermost. In rev-vdW-DF2 it had the lowest surface energy, by only 1 to 3%, of 8 endings of 5 low-index faces that aren't polar, each in its smallest cell, at chemical potentials midway between those of the film's equilibria with its two neighbouring solids. In rev-vdW-DF2's tests of this slab with Cl, CO and an adatom, a finer k-mesh than the energies' moved an energy of adsorption by up to 0.04 eV (2.2%), a wider cell (where the site was the same) by 0.02 eV (1.0%), and more held layers by 0.08 eV (4.1%), where the percentages are of those energies' mean size.", "method": "Plane-wave PAW DFT in our DFT code. rev-vdW-DF2 made the structures and vibrations, from starts that learned potentials proposed, and r²SCAN+rVV10, optB88-vdW and RPBE are single points on those structures. optB88-vdW is close kin to rev-vdW-DF2, so their agreement shows little. RPBE has no dispersion, so it binds large fragments too weakly, to the slab and to each other. A star marks what is adsorbed. Energies are electronic, with no zero-point energy unless they say so. PET-MAD ran with D3 dispersion. The slab is Al32Ir32, with its lowest 32 atoms held, in a cell of 1.02 nm² by 30 Å, with a dipole correction. Its k-mesh is 2×2 shifted for structures and 3×3 for energies, which are extrapolated from a Gaussian smearing of 0.2 eV. Each energy had a search for lower electronic states. rev-vdW-DF2's also tested for a magnet, and the other methods have spin only where it found one. In a bond or a structure the slab's atoms are marked (s) and the layer's (l), and z is from the slab's highest atom under the layer alone. Atoms count as bonded within 1.22 times the sum of their covalent radii plus 0.1 Å, and hollows of different stacking aren't told apart. Wavenumbers are with the slab held still, so by the reduced mass the stretch of a bond to one of its atoms is too low, by up to about half where that atom is much the lighter. The layer is held still too, so the stretch of a heavy atom's bond to one of its light atoms can be several times too low. The layer serves as the surface. Its atoms stay near their places in the lowest arrangement found in which all touch the slab, and none of the slab's moves by over about 1.8 Å. Each energy is taken against that layer alone. Whatever the equation names is added to the whole layer. Whether such a layer would form, or last at a process's temperature, isn't tested here. Each reactant and product is at its lowest found, in a cell of its own with the whole layer.", "the_layer_alone_in_rev-vdW-DF2": {"copies_by_their_bonds": {"Ir to 1 Al and 2 Ir": 4, "Ir to 2 Al and 2 Ir": 4, "Ir to 2 Al and 1 Ir": 4, "Ir to 1 Al and 1 Ir": 4}, "contacts_of_bonding_length_between_copies": {"Ir–Ir": 44}}, "search": "The learned potential PET-MAD began 36 scans and 80 guesses with the bonds half made, and refined the lowest. DFT tried 4 of its lowest paths, and a lower one may exist. Moves between sites are taken to be faster than the step.", "known_errors": ["Against 15 barriers of small molecules on Ru, Rh, Ir and NiAl, derived from measurements (three are those of functionals that match molecular beams, one of them RPBE), the mean absolute error was 0.41 eV (46% of the mean size) in rev-vdW-DF2, 0.50 (55%) in r²SCAN+rVV10, 0.35 (39%) in optB88-vdW and 0.16 (18%) in RPBE. On average rev-vdW-DF2 put the 7 from the gas 0.56 eV (77%) too low, the 5 splittings on the surface 0.29 eV (31%) too low and the 3 recombinations 0.28 eV (22%) too high. In rev-vdW-DF2, 29 differences between them of over 0.2 eV (0.87 on average) were 58% off, and 86% had the right sign. So rev-vdW-DF2 missed our pass mark (0.2 eV and 25%, with differences under 50% off and 85% right in sign). RPBE met it. Trends between faces are barely tested. No measured case had a halogen, a precursor or a large ligand, or was on Mo or a silicide.", "In all 26 whole reactions that were checked against tabulated enthalpies (of metal halides, carbonyls and RuO₄), all four methods put the way from the gaseous precursor to the film too far uphill, by a mean 1.6 to 1.9 eV a molecule (47% to 57% of the mean size). Their spread doesn't show this error, and how it's shared among the steps is unknown.", "That check is of clean faces. Among spectators only two values were checked, water's binding among O on Ru and CO's barrier to burning among O on Rh (with 0.44 of a layer, against the measured 0.5), and the mean absolute error was 0.18 eV (20% of the mean size) in rev-vdW-DF2, 0.33 (37%) in r²SCAN+rVV10, 0.18 (21%) in optB88-vdW and 0.27 (30%) in RPBE. These are too few for a pass.", "A lower arrangement may exist. A fragment that is no step's reactant has seldom had such a start.", "Of 161 random states and tops on covered faces, a search twice as long from another seed found one lower by over 0.1 eV for 29 (18%), by 1.12 eV at most, and only a higher one for 25. It found one for 1 of the 2 that had none.", "In 14 random cases with no spin in the narrower cells, VASP's r²SCAN+rVV10 gave the saddles' heights over their two ends within 0.008 eV of this program's on average (1.0% of their mean size), and 0.04 eV at worst."], "outcome": "On the lowest proposed path DFT found no saddle, and its products relaxed straight back to the reactants. The path may rise further, so the barrier is a lower bound for it. The top is no stationary point: DFT relaxed it with its reacting coordinates held where PET-MAD's path was highest, and with springs on any other bond within the adsorbate that was about to part.", "top_above_the_reactants_eV": {"covered": {"rev-vdW-DF2": 1.86, "r²SCAN+rVV10": 2.21, "optB88-vdW": 1.87, "RPBE": 1.27, "range": "0.94 eV, 52% of their mean size (0.35 eV without RPBE)"}}, "top_above_the_free_molecule_eV": {"covered": {"rev-vdW-DF2": -2.18, "r²SCAN+rVV10": -2.52, "optB88-vdW": -2.0, "RPBE": -1.66, "range": "0.86 eV, 41% of their mean size (0.52 eV without RPBE)", "signs": "agree"}, "clean": {"rev-vdW-DF2": -2.77, "r²SCAN+rVV10": -3.23, "optB88-vdW": -2.61, "RPBE": -2.04}}, "rates": {"about": "By transition-state theory, at kT/h over the highest in free energy of the top and the two sides, with no tunnelling, diffusion or count of equivalent paths. Where two fragments meet, a constant is per site, and is to be multiplied by both coverages. The adsorbate's atoms vibrate harmonically on a rigid slab, with imaginary modes and those under 50 cm⁻¹ raised to that, which understates the entropy of what is loosely bound. They leave out the layer's own vibrations and the entropy of its arrangements. The products apart have no energy here, so no rise to them is counted.", "°C": [200, 300, 400], "forward": {"rev-vdW-DF2_zero_point_change_to_the_top_eV": -0.11, "rev-vdW-DF2_prefactor_over_the_top_at_300_°C_per_s": "3.9e+13", "log10_rate_constant_per_s": {"rev-vdW-DF2": [-5.1, -1.8, 0.5], "r²SCAN+rVV10": [-8.9, -4.9, -2.1], "optB88-vdW": [-5.2, -1.9, 0.4], "RPBE": [1.2, 3.4, 5.0], "range": [10.1, 8.3, 7.1], "range_without_RPBE": [3.8, 3.1, 2.6]}}, "from_the_gas": {"about": "Of an ideal gas that is trapped at every collision, and then either leaves or takes this step, on 15 sites a nm².", "collisions_per_site_and_s_at_10_Pa": [8600.0, 7800.0, 7200.0], "log10_chance_per_collision": {"rev-vdW-DF2": [0.0, 0.0, 0.0], "r²SCAN+rVV10": [0.0, 0.0, 0.0], "optB88-vdW": [0.0, 0.0, 0.0], "RPBE": [0.0, 0.0, 0.0], "range": [0.0, 0.0, 0.0], "range_without_RPBE": [0.0, 0.0, 0.0]}}}, "in_rev-vdW-DF2": {"apart": {"AlH3(N(CH3)3)*": "Al to 3 Ir; H to 1 Ir (×3)"}, "along_the_path": {"before": {"eV_against_the_top_on_the_structures_mesh": -1.78, "parting_Al1–N6_Å": 1.99, "bonded": "Al to 3 Ir; H to 1 Ir (×3)"}, "top": {"eV_against_the_top_on_the_structures_mesh": 0.0, "parting_Al1–N6_Å": 3.78, "bonded": "Al to 3 Ir; H to 1 Ir (×3)"}}, "at_the_top": {"bonds_to_the_slab_Å": {"Al1–Ir(l)": [2.43, 2.43, 2.44], "H15–Ir(l)": [1.7], "H16–Ir(l)": [1.7], "H17–Ir(l)": [1.71]}, "own_bonds_Å": {"C2–N6": 1.46, "N6–C7": 1.46, "N6–C11": 1.46, "Al1–H15": 1.86, "Al1–H16": 1.87, "Al1–H17": 1.83}, "bader_charge_e": 0.92, "bader_charges_e": {"Al1": 1.94, "C2": 0.34, "N6": -0.98, "C7": 0.34, "C11": 0.34}, "work_function_eV": {"the_layer_alone": 5.6, "with_it": 4.07}, "wavenumbers_cm-1": "45i 10 27 38 61 63 218 241 257 271 274 309 354 368 393 413 415 420 784 817 822 843 1029 1030 1037 1086 1086 1166 1263 1263 1393 1394 1429 1431 1432 1434 1450 1458 1459 1562 1611 1633 2823 2824 2837 2976 2976 2978 3022 3024 3025", "structure_Å": "Al1 0.00 0.00 4.04; C2 1.37 -0.89 8.15; H3 1.42 -1.88 7.66; H4 2.22 -0.29 7.80; H5 1.48 -1.04 9.25; N6 0.12 -0.24 7.81; C7 -1.03 -1.04 8.18; H8 -1.10 -1.20 9.28; H9 -1.96 -0.54 7.86; H10 -0.98 -2.02 7.70; C11 0.04 1.11 8.37; H12 0.06 1.10 9.48; H13 -0.88 1.60 8.04; H14 0.90 1.70 8.02; H15 -0.18 -1.85 4.09; H16 1.39 1.24 3.88; H17 -1.56 0.95 3.93; Ir(l) -1.33 0.97 2.24; Ir(l) 0.03 -1.81 2.41; Ir(l) 1.44 0.80 2.25"}}, "doubts": ["Some of these results are doubtful; see the notes after them."], "notes_on_the_results": {"doubts": ["In rev-vdW-DF2 2 of 4 starts of AlH3(N(CH3)3)* didn't stay as they were. The lowest of those became AlH2(N(CH3)3)* + H*, 0.23 eV below the given state, which may be short-lived.", "On PET-MAD 65 of 112 starts of AlH3(N(CH3)3)* broke up, so it may split as it lands. Its state is only the lowest that stayed whole."]}, "run_times": ["a search for a fragment's layers with the learned potential PET-MAD (84 atoms): 1,103 s on 16 vCPUs (AMD EPYC).", "anneals by molecular dynamics, and relaxations with a learned potential, and not DFT (80 atoms): 140 s on one shared H100.", "relaxations with a learned potential, and not DFT (80 atoms): 1 s on one shared H100.", "rev-vdW-DF2 relaxation of a slab in our DFT code, 3 runs (80 atoms): 107 to 182 s each on 16 vCPUs (AMD EPYC, Intel Xeon).", "rev-vdW-DF2 single point on a slab in our DFT code, with a search for lower electronic states, 4 runs (80 to 97 atoms): 44 to 791 s each on 16 vCPUs (AMD EPYC, Intel Xeon).", "a search for a fragment's poses with the learned potential PET-MAD (97 atoms): 1,596 s on 16 vCPUs (Intel Xeon).", "a search for a step's saddles with the learned potential PET-MAD (97 atoms): 3,920 s on 16 vCPUs (AMD EPYC).", "rev-vdW-DF2 search for a saddle and its ends in our DFT code, with the learned potential PET-MAD choosing the steps (97 atoms): 2,170 s on 16 vCPUs (AMD EPYC).", "r²SCAN+rVV10 single point on a slab in our DFT code, with a search for lower electronic states, 2 runs (80 to 97 atoms): 146 to 163 s each on 16 vCPUs (AMD EPYC).", "optB88-vdW single point on a slab in our DFT code, with a search for lower electronic states, 2 runs (80 to 97 atoms): 49 to 77 s each on 16 vCPUs (AMD EPYC, Intel Xeon).", "RPBE single point on a slab in our DFT code, with a search for lower electronic states, 2 runs (80 to 97 atoms): 38 to 39 s each on 16 vCPUs (AMD EPYC).", "rev-vdW-DF2 force constants of an adsorbate by finite differences in our DFT code, 3 runs (97 atoms): 505 to 1,206 s each on 16 vCPUs (AMD EPYC, Intel Xeon)."]}